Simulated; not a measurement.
{"formula": "Hg3As2Br2", "space_group": "P-1", "property": "orbital make-up of the electronic states", "method": {"name": "r²SCAN+rVV10, with Löwdin's projections of the states", "program": "our DFT code", "known_error": "In our tests on 61 crystals, our DFT code and VASP agreed within 0.05 eV on a centre and 1 point on a share nine times in ten, but another choice of orbitals often changes a share by 10 to 60% of itself, and typically moves a centre by 0.1 eV, or by 0.3 for an early metal's d and 0.7 for a metal's p."}, "notes": ["Our DFT code projects the states on free atoms' orbitals, made orthogonal by Löwdin's method, and our own script averages over energy, so counts and shares are approximate.", "A shell's centre is the mean energy of the middle 80% of its filled states, over all its element's atoms, and its marks are the means around their 10% and 90% points. Its count includes its share of the bonds, so a formally empty shell has one too.", "Energies are from the valence-band top, and states are counted down to −17 eV. A shell may have gaps between its marks, so its centre is a mean and needn't be a level. Weight in a distant band can pull a mark far out, and the centre too.", "The shares of the highest filled and the lowest empty state are means over any states that are degenerate with them. Those within 0.3 eV can differ, since a flatter band nearby can outweigh that state.", "These states are calculated without spin–orbit coupling, which would split Br 4p and Hg 5d.", "The remaining notes are on the crystal's structure and ground state.", "Without spin–orbit coupling, a narrow gap in r²SCAN+rVV10 of a compound of Sb, Te, Hg or Tl can be too wide as well as too narrow."], "caution": "Some of these results are doubtful; see the notes after them.", "structure": {"cell": {"a": 4.299, "b": 6.108, "c": 8.595, "alpha": 121.47, "beta": 86.99, "gamma": 92.7}, "sites": [["Hg", "1a", 0, 0, 0], ["Hg", "2i", 0.2033, 0.6496, 0.3551], ["As", "2i", 0.1691, 0.5461, -0.0997], ["Br", "2i", 0.5123, 0.8619, 0.6519]], "relaxed_in": "r²SCAN+rVV10", "starting_structure": "a calculated one from the Alexandria database"}, "values": {"filled_shells": {"Hg 5d": {"electrons_per_atom": 9.9, "centre_eV": -6.82, "lower_mark_eV": -7.4, "upper_mark_eV": -6.2}, "As 4s": {"electrons_per_atom": 1.8, "centre_eV": -10.46, "lower_mark_eV": -12.5, "upper_mark_eV": -4.4}, "As 4p": {"electrons_per_atom": 3.7, "centre_eV": -2.74, "lower_mark_eV": null, "upper_mark_eV": -0.7}, "Br 4p": {"electrons_per_atom": 5.6, "centre_eV": -3.07, "lower_mark_eV": -5.6, "upper_mark_eV": -1.8}}, "shares_within_0.3_eV_of_the_valence_band_top_percent": {"As 4p": 84, "Br 4p": 4, "Hg 5d": 2, "As 4s": 2, "the rest": 8}, "shares_within_0.3_eV_of_the_conduction_band_bottom_percent": {"As 4p": 25, "Br 4p": 15, "Hg 5d": 2, "As 4s": 1, "the rest": 56}, "shares_of_the_highest_filled_state_percent": {"As 4p": 87, "Hg 5d": 2, "Br 4p": 2, "As 4s": 2, "the rest": 6}, "shares_of_the_lowest_empty_state_percent": {"As 4p": 22, "Br 4p": 17, "Hg 5d": 2, "the rest": 58}}, "ground_state": {"method": "r²SCAN+rVV10", "program": "our DFT code", "energy_above_hull_meV_per_atom": 26, "magnetic_order": "none"}, "notes_on_the_results": {"notes": ["Part of As 4p lies far down, among the s bands, which pull its lower mark down to −7.1 eV, so that isn't given as a value.", "The rest of the states lies in shells that aren't named, such as most elements' outer s, or in no orbital, as between the atoms. At the conduction-band bottom it is so large that the named shells are a poor description. Most metals' empty p shells aren't projected on, so their neighbours' counts and shares take in part of that weight.", "The remaining notes are on the crystal's structure and ground state.", "The crystal's relaxation moved far from the starting structure."]}, "run_times": {"this_property": ["Our DFT code, r²SCAN+rVV10 single point with density of states (7 atoms, 120 k-points, 1,040-point k-mesh for the density of states): 55 s on 16 vCPUs (Intel Xeon)."]}}